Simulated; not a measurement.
{"property": "capture of carriers at a defect's level", "host": "β-Ga₂O₃", "formula": "Ga2O3", "space_group": "C2/m", "defect": "As on a site of O", "symbol": "As_O", "level": "(+2/+1)", "lies_on": "site 3 of O's 3 kinds (3 Ga at a mean 1.87 Å in the crystal)", "method": "Every value is calculated by DFT, and not measured, in our plane-wave PAW DFT code. Each is under its method's name: the screened hybrid HSE06; DD-r²SCAN, which is r²SCAN with a share of 1/ε∞ = 0.265 of unscreened exact exchange; the middle-range hybrid HISS; or plain r²SCAN, whose gap is too narrow. The cell has 170 sites, on r²SCAN's lattice, with one mean-value k-point and smooth cutoffs centred on 510 eV (HSE06 and HISS) and 540 eV (DD-r²SCAN and r²SCAN). Each charge's start came from a search of many sites, shapes and spins in r²SCAN and HSE06. HSE06 relaxed those starts. To find two states that a downhill path joins, one charge's structure is then given the other charge and relaxed. Each method relaxed both states at those spins, and followed each along the line through the minima, with closed shells kept unpolarised. Lower electronic states were searched for at both minima's structures, and not at the other points. The points take a looser SCF tolerance than the default, which moved a test's energy by under 0.2 meV. Where the carrier leaves its orbital on the defect, the difference of the two curves is extended as a straight line. Levels have Kumagai and Oba's correction (Phys. Rev. B 89, 195205), and count from that method's own band edges. The ions beyond the cell are added, as a second vibration that a point charge displaces, to the relaxation energies, Huang–Rhys factors, light, barriers and cross-sections. Cross-sections follow Alkauskas, Yan and Van de Walle (Phys. Rev. B 90, 075202), on each method's anharmonic curves. All take HSE06's electron–phonon coupling with the bands within 26 meV of the edge, uncorrected for the cell's charge, and a point charge's Sommerfeld factor at HSE06's harmonic mean mass. That analysis is by our own code. There is no spin–orbit coupling, dispersion term, vibrational entropy or narrowing of the gap by vibrations.", "lab_check": {"result": "This kind missed most of the marks that were set before it was compared with measurements. Only its levels passed. The figures are HSE06's, mostly for Si, Ge and GaN, and no gate oxide or silicon nitride was checked.", "levels": "Passed in HSE06 and DD-r²SCAN, and missed in the other two. 55 of 57 were found, and missed by 0.13 eV on average (10% of the gap), and by up to 0.67. DD-r²SCAN's missed by 0.13, HISS's by 0.18 and r²SCAN's by 0.28. Differences within a host missed by 0.14 eV, which is 90% of their mean size, though those over 0.2 eV had the right sign in 93% of pairs. The only three in oxides (Ga₂O₃ and ZnO) were all about 0.4 eV too shallow (34 to 71% of their depth). HSE06's gaps of GaN and AlN are 8% too narrow, and the other hybrids' 5 to 16% too wide. Oxides' gaps may be further off.", "relaxation_energies": "Missed. 20 were too large by 0.17 eV on average (53% of the measured mean), as an offset and not a factor, and the other hybrids' were larger still. In GaN about 0.07 eV of that comes from how the measured ones are defined. Changes within a host were good to 28%, and those over 0.1 eV had the right sign in 96% of pairs. Ten phonon energies were 37% too low, largely as they leave out the ions beyond the cell.", "light": "Missed. All 16 energies were too low, by 0.45 eV on average (17%; DD-r²SCAN's missed by 12% and HISS's by 11%) and by up to 1.3 in ZnO, though changes over 0.2 eV within a host all had the right sign. Ten widths in GaN were within 11% on average, but their order was unreliable.", "cross_sections": "Missed badly. 30 of 44 got a value. The 16 that release under three times their relaxation energy were off by a median factor of 10, and by up to 10⁵. The other 14 were off by a median factor of about 6,000, and by up to 10¹⁰ or more, nearly all too low, as were all 7 at attractive centres.", "barriers": "Missed. The cross-sections' own had a value for only 11, which missed by 0.02 eV on average, or as much as their size. Of the 16 classical barriers on the curves, 8 were under 0.1 eV, and the rest were 0.12 to 2.3 eV. So a high barrier or a small cross-section here doesn't show that the real capture is slow."}, "known_error": "A random sample, of 69 levels of 25 defects, was repeated in HSE06 in a cell about twice as large, at one k-point. In gaps over 2 eV the levels moved by 0.3% of the gap on average, the relaxation energies by 1.5% of their mean and the barriers by 5% of theirs. In narrower gaps those were 1.3%, 7% and 27%, the last mostly in a few cases. Cross-sections typically moved under twofold, but at worst by over 10⁵ (in Ge). By the later, fuller set of those repeats, about one in nine distances between the minima, and one in seven Huang–Rhys factors, moved by 10% or more. Searching 26 crossings in all coordinates changed their barriers by about 20% of their mean, and lowered 5 by over 0.1 eV. In a small cell, VASP's HSE06 repeated 172 sums of the two relaxation energies to 0.3% of their mean in the wider gaps, and to 0.5% in the narrower. In one more it ended in another electronic state, and was 55% higher. A barrier that rests on an extended curve is rough. Searching 47 defects again, with three times the random moves, found a state that was over 0.1 eV lower at 5 of their 154 stable charges (3%), all in oxides.", "definitions": "Q is the mass-weighted distance along the straight line from the higher charge's minimum (x = 0) to the lower's (x = 1). A charge's relaxation energy is its energy at the other's structure above its own minimum. Its phonon energy is from the cell's curvature along Q about that minimum, and its Huang–Rhys factor counts the phonons in its relaxation. A barrier on the curves is the least classical energy at which the two states meet, with the carrier at its band's edge. Tunnelling or a crossing off the line can make a real activation energy far lower, and a repulsive centre's field adds to it. Marcus's is (released − λ)²/4λ, for the mean relaxation energy λ, where the two are within twofold. A capture is inverted if it releases more than the final charge's relaxation energy. Light's energies are vertical ones, between the level and that band's edge. They're given where they lie in the gap and both charges keep the carrier on the defect, and don't show that it glows. A width is at half height, for a Gaussian. It takes one vibration along the line for all those in the cell, and so is narrower than they would give wherever soft and stiff ones both take part. A cross-section is for direct capture by many phonons alone, into one final structure, and is the coefficient over √(3kT/m), with the density-of-states mass. It leaves out capture through excited or hydrogen-like states, other vibrations, Auger capture and light, so a real one can be far larger. The carrier is taken to be in its band, though many oxides trap holes by themselves. A host's atom between the sites, with an empty site beside it, has sometimes just swung aside by about 1 Å, with its bonds whole. A small v is a vacancy.", "notes_with_values_in_HSE06_unless_they_name_another_method": ["In this host HSE06 traps a hole with no defect, about 0.24 eV from its band's edge. So a defect binds one only by as much as its level is deeper than that.", "Some of these results are doubtful; see the notes after them."], "band_gap_eV": {"HSE06": 4.21, "DD-r²SCAN": 5.54, "HISS": 5.39, "r²SCAN": 3.02}, "level_above_valence_band_eV": {"HSE06": 1.24, "DD-r²SCAN": 1.87, "HISS": 1.73, "r²SCAN": 0.49}, "distance_between_the_minima_u½Å": {"HSE06": 2.94, "DD-r²SCAN": 2.92, "HISS": 2.97, "r²SCAN": 2.63}, "longest_move_of_an_atom_Å": {"HSE06": 0.16, "DD-r²SCAN": 0.16, "HISS": 0.15, "r²SCAN": 0.15}, "part_of_each_relaxation_energy_from_ions_beyond_the_cell_eV": 0.3, "states": [{"charge": 2, "net_spin_μB": 1, "structure_in_HSE06": "One As lies 0.60 Å from a 3-fold site of O, with 1 O at 1.85 Å and 3 Ga at 2.35 to 2.51 Å.", "relaxation_energy_eV": {"HSE06": 1.0, "DD-r²SCAN": 1.09, "HISS": 1.14, "r²SCAN": 0.81}, "phonon_energy_meV": {"HSE06": 26, "DD-r²SCAN": 27, "HISS": 28, "r²SCAN": 26}, "Huang_Rhys_factor": {"HSE06": 30.0, "DD-r²SCAN": 33.0, "HISS": 34.0, "r²SCAN": 23.0}}, {"charge": 1, "net_spin_μB": 0, "structure_in_HSE06": "One As lies 0.47 Å from a 3-fold site of O, with 1 O at 1.91 Å and 3 Ga at 2.29 to 2.30 Å.", "relaxation_energy_eV": {"HSE06": 1.24, "DD-r²SCAN": 1.32, "HISS": 1.38, "r²SCAN": 1.04}, "phonon_energy_meV": {"HSE06": 31, "DD-r²SCAN": 33, "HISS": 34, "r²SCAN": 31}, "Huang_Rhys_factor": {"HSE06": 34.0, "DD-r²SCAN": 34.0, "HISS": 36.0, "r²SCAN": 28.0}}], "electron_capture": {"reaction": "As_O(+2) + e⁻ → As_O(+1)", "centre": "attractive", "energy_released_eV": {"HSE06": 2.97, "DD-r²SCAN": 3.67, "HISS": 3.67, "r²SCAN": 2.53}, "barrier_rests_on_an_extended_curve_in": "DD-r²SCAN and HISS", "Marcus's_barrier_eV": {"HSE06": 0.76, "DD-r²SCAN": 1.25, "HISS": 1.15, "r²SCAN": 0.69}, "emitted_light_eV": {"HSE06": 1.73, "DD-r²SCAN": 2.35, "HISS": 2.29, "r²SCAN": 1.48}, "its_width_at_0_K_eV": {"HSE06": 0.55, "DD-r²SCAN": 0.57, "HISS": 0.58, "r²SCAN": 0.52}, "absorbed_light_that_frees_the_carrier_eV": {"HSE06": 3.97, "DD-r²SCAN": 4.76, "HISS": 4.81}, "doubts_on_the_cross_section": "An attractive centre often captures much faster through its hydrogen-like states.", "direct_multiphonon_cross_section_at_300_K_cm²": {"HSE06": 5.9e-21, "DD-r²SCAN": 1.2e-24, "HISS": 5.9e-24, "r²SCAN": 3.6e-20}, "its_range_among_the_hybrids_in_decades": 3.7, "in_HSE06": {"coupling_eV_per_u½Å": 0.01, "coupling_taken_at": "As_O(+2)", "Sommerfeld_factor_at_300_K": 15.0, "coefficient_at_300_K_cm³_per_s": 1.3e-13, "cross_section_cm²": {"150 K": 2.2e-22, "450 K": 7.9e-20}, "its_activation_energy_near_300_K_eV": 0.16}}, "hole_capture": {"reaction": "As_O(+1) + h⁺ → As_O(+2)", "centre": "repulsive", "energy_released_eV": {"HSE06": 1.24, "DD-r²SCAN": 1.87, "HISS": 1.73, "r²SCAN": 0.49}, "barrier_rests_on_an_extended_curve_in": "HSE06, DD-r²SCAN, HISS and r²SCAN", "barrier_on_the_curves_eV": {"HSE06": 0.01, "r²SCAN": 0.04}, "Marcus's_barrier_eV": {"HSE06": 0.0, "DD-r²SCAN": 0.09, "HISS": 0.04, "r²SCAN": 0.05}, "emitted_light_eV": {"HSE06": 0.24, "DD-r²SCAN": 0.78, "HISS": 0.58}, "its_width_at_0_K_eV": {"DD-r²SCAN": 0.48}, "absorbed_light_that_frees_the_carrier_eV": {"HSE06": 2.48, "DD-r²SCAN": 3.19, "HISS": 3.1, "r²SCAN": 1.54}, "doubts_on_the_cross_section": "A point charge overstates the repulsion of so heavy or weakly screened a carrier.", "direct_multiphonon_cross_section_at_300_K_cm²": {"HSE06": 1.1e-19, "DD-r²SCAN": 2.2e-21, "HISS": 1.5e-20, "r²SCAN": 2.8e-20}, "its_range_among_the_hybrids_in_decades": 1.7, "in_HSE06": {"coupling_eV_per_u½Å": 0.016, "coupling_taken_at": "As_O(+2)", "Sommerfeld_factor_at_300_K": 1.4e-05, "coefficient_at_300_K_cm³_per_s": 6.9e-13, "cross_section_cm²": {"150 K": 3.8e-21, "450 K": 5.3e-19}, "its_activation_energy_near_300_K_eV": 0.11}}, "agreement_between_methods": {"the_level_lies": {"in the gap's lower half": "HSE06, DD-r²SCAN, HISS and r²SCAN"}, "the_lower_barrier_on_the_curves_is": {"the hole's": "HSE06, DD-r²SCAN, HISS and r²SCAN"}, "the_electron's_capture_is": {"inverted": "HSE06, DD-r²SCAN, HISS and r²SCAN"}, "the_hole's_capture_is": {"inverted": "HSE06, DD-r²SCAN and HISS", "not inverted": "r²SCAN"}, "range_of_λ_among_the_hybrids_as_percent_of_its_mean": 11}, "atoms_in_HSE06": {"orbital_that_takes_the_carrier": "By Löwdin's projections at x = 0.5 and one k-point, which can make like atoms differ, it has 44% on As1 (mostly p), 11% on O2 (mostly p), 10% on Ga3 (mostly p) and 7% on O5 (mostly p), and 2% on the half of the atoms that is furthest from the defect.", "bonds_and_near_distances_that_change_most_Å_from_+2_to_+1": ["Ga3–As1 2.513 → 2.290", "Ga5–O2 2.043 → 1.944", "Ga4–As1 2.969 → 3.060", "Ga7–O5 2.044 → 1.978", "O5–Ga6 2.084 → 2.021", "Ga1–As1 2.346 → 2.289"], "columns": "atom | place at x = 0, in Å from the defect's middle | move to x = 1, in Å | moments at x = 0 and 1, in μB | Bader charges likewise", "nearest_atoms": ["As1 | 0.00 0.00 0.00 | -0.06 -0.09 -0.11 | 0.42 0.00 | 0.29 -0.04", "O1 | -0.47 -0.10 1.79 | -0.02 0.00 -0.04 | 0.01 0.00 | -1.28 -1.29", "Ga1 | -1.38 1.67 -0.91 | 0.08 0.00 0.01 | 0.02 0.00 | 1.78 1.74", "Ga2 | 2.28 -0.17 -0.56 | -0.08 0.08 0.07 | 0.03 0.00 | 1.84 1.80", "Ga3 | -1.38 -1.88 -0.94 | 0.08 0.03 0.04 | 0.12 0.00 | 1.81 1.74", "O2 | 1.62 1.53 1.16 | 0.10 0.07 0.06 | 0.12 0.00 | -1.29 -1.34", "O3 | 1.74 -1.78 1.19 | -0.02 -0.01 0.02 | 0.00 0.00 | -1.34 -1.34", "Ga4 | 0.36 1.55 2.51 | 0.01 -0.03 -0.05 | 0.01 0.00 | 1.97 1.97", "O4 | 2.15 1.46 -1.47 | 0.11 0.06 0.00 | 0.04 0.00 | -1.32 -1.33", "O5 | -2.50 -1.59 0.47 | -0.06 -0.07 0.00 | 0.07 0.00 | -1.31 -1.34", "O6 | 2.25 -1.75 -1.50 | 0.01 0.04 0.04 | 0.00 0.00 | -1.33 -1.33", "Ga5 | 3.54 1.44 1.84 | -0.01 0.03 0.04 | 0.00 0.00 | 2.05 2.05", "Ga6 | -2.60 -3.12 1.87 | -0.03 -0.01 -0.02 | 0.00 0.00 | 2.05 2.05", "Ga7 | -4.42 -1.61 -0.23 | 0.01 -0.02 -0.01 | 0.00 0.00 | 2.05 2.05"]}, "curves_in_HSE06": {"columns": "x | Q in u½Å | the cell's energy in eV above its own minimum, of As_O(+2) | of As_O(+1). Brackets mark a point that the curve leaves out, as one charge's electrons are changing their state there or before it, and a dash one that wasn't obtained.", "points": ["-1.91 | -5.60 | 2.539 | –", "-1.40 | -4.10 | 1.399 | (4.633)", "-0.91 | -2.69 | 0.601 | 3.243", "-0.44 | -1.29 | 0.140 | 1.908", "0.00 | 0.00 | 0.000 | 0.947", "0.25 | 0.73 | 0.044 | 0.541", "0.50 | 1.47 | 0.179 | 0.245", "0.75 | 2.20 | 0.403 | 0.062", "1.00 | 2.94 | (0.703) | 0.000", "1.38 | 4.04 | (1.129) | 0.149", "1.75 | 5.14 | – | 0.614", "2.12 | 6.23 | – | 1.416", "2.49 | 7.32 | – | 2.621"]}, "host_crystal": {"primitive_cell_Å": ["0.0000 3.0398 0.0000", "-1.3888 0.0000 5.6410", "6.1283 -1.5199 0.0022"], "supercell_matrix": [[-2, -2, -1], [-4, 1, 0], [1, -1, -2]], "nearest_image_Å": 12.6, "means_over_directions_in_r²SCAN": {"optical_permittivity": 3.78, "static_permittivity": 11.0, "mean_longitudinal_optical_phonon_meV": 80}, "masses_of_one_band_and_valley_in_HSE06": {"electron": {"density_of_states": 0.27, "harmonic_mean": 0.27}, "hole": {"density_of_states": 3.7, "harmonic_mean": 3.6}}}, "notes_on_the_results": {"notes_with_values_in_HSE06_unless_they_name_another_method": ["This As_O(+2) lies 0.69 eV above the lowest that was found at that charge, which lies on site 1 of O's 3 kinds (3 Ga at a mean 1.91 Å in the crystal). The level between the two charges' lowest states, which needs a change of site, is at 1.93 eV from the valence band's edge.", "As_O(+2) is never the lowest charge (a negative U), by at least 0.36 eV: +3 and +1 are equal at 2.28 eV from the valence band's edge, though their lowest states and its own aren't all on one kind of site.", "In HSE06 and r²SCAN the carrier changes its orbital on the defect between the minima. The curves keep to one orbital, so barriers beyond that change are less sure."]}, "run_times": ["HSE06 relaxation and search for lower electronic states in our DFT code (170 atoms): 24 s on one H100.", "HSE06 relaxation and search for lower electronic states in our DFT code, 3 runs (170 atoms): 19 to 41 s each on one H200.", "HSE06 in our DFT code: both charges' relaxations, the points of both curves, and the searches for lower electronic states (170 atoms): 188 s on one H200.", "HSE06 relaxation of the perfect supercell, and band edges in the primitive cell, in our DFT code (170 atoms): 19 s on one H200.", "HSE06 electron–phonon couplings with the band edges in our DFT code (170 atoms): 145 s on one H200.", "DD-r²SCAN in our DFT code: both charges' relaxations, the points of both curves, and the searches for lower electronic states (170 atoms): 306 s on one H100.", "DD-r²SCAN relaxation of the perfect supercell, and band edges in the primitive cell, in our DFT code (170 atoms): 17 s on one H200.", "HISS in our DFT code: both charges' relaxations, the points of both curves, and the searches for lower electronic states (170 atoms): 259 s on one H200.", "HISS relaxation of the perfect supercell, and band edges in the primitive cell, in our DFT code (170 atoms): 51 s on one H200.", "r²SCAN in our DFT code: both charges' relaxations, the points of both curves, and the searches for lower electronic states (170 atoms): 644 s on 32 vCPUs (AMD EPYC).", "r²SCAN relaxation of the perfect supercell, and band edges in the primitive cell, in our DFT code (170 atoms): 20 s on 32 vCPUs (AMD EPYC)."]}